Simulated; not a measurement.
{"formula": "K4UO5", "space_group": "P-1", "property": "effective masses", "method": {"name": "r²SCAN without spin–orbit coupling or phonons, as the bare bands' conductivity masses, averaged over each edge's carriers at 300 K", "program": "The DFT code and BoltzTraP2 26.3.1"}, "notes": ["A carrier's mass is the harmonic mean over directions.", "The distance to the next band is the least at one k-point, among the states within 0.1 eV of the edge.", "A density-of-states mass gives the effective density of states at 300 K, and can lie under the conductivity mass where a band isn't parabolic.", "Values are capped at 50 mₑ. A heavier mass is only rough, and the interpolation's noise can make it far too light.", "In reality an actinide's 5f bands are much changed by spin–orbit coupling and by correlation, which are left out, so the figures for any edge that is made of them are only a rough guide.", "Coordinates of k are in the reciprocal axes of the conventional cell.", "The remaining notes are on the crystal's structure and ground state.", "Where empty 5f levels set the gap, that in r²SCAN can be far narrower than a hybrid functional's, and we haven't tested it against measurement.", "With spin–orbit coupling a gap in r²SCAN is usually too narrow, so it needn't be nearer the real one than the gap without."], "caution": "Some of these results are doubtful; see the notes after them.", "structure": {"cell": {"a": 6.451, "b": 6.474, "c": 9.714, "alpha": 108.86, "beta": 101.41, "gamma": 102.36}, "sites": [["K", "1a", 0, 0, 0], ["K", "1f", 0.5, 0, 0.5], ["K", "2i", 0.0008, 0.1979, 0.4031], ["K", "2i", 0.4813, 0.1963, 0.9034], ["K", "2i", 0.4963, 0.6113, 0.6973], ["U", "2i", 0.0055, 0.5949, 0.1963], ["O", "2i", 0.1814, 0.4305, 0.0352], ["O", "2i", 0.198, 0.2554, 0.6931], ["O", "2i", 0.1984, 0.716, 0.8415], ["O", "2i", 0.2068, 0.9077, 0.2362], ["O", "2i", 0.2113, 0.592, 0.3896]], "relaxed_in": "r²SCAN", "starting_structure": "a calculated one from the Materials Project"}, "values": {"electron_mass_mₑ": "over 50", "electron_masses_by_direction_mₑ": {"at 7° from b": "over 50", "at 24° from [10−1]": "over 50", "at 8° from [111]": "over 50"}, "electron_density_of_states_mass_mₑ": 22, "effective_density_of_conduction_states_at_300_K_per_cm3": 2.7e+21, "conduction_bottom_at": "zone-boundary point k = (0.5, −0.5, 0.5)", "distance_to_the_next_conduction_band_eV": 0.09, "hole_mass_mₑ": 10, "hole_masses_by_direction_mₑ": {"at 20° from the normal to the ac plane": 4.7, "at 28° from [101]": 16, "at 18° from [10−1]": 42}, "hole_density_of_states_mass_mₑ": 9.0, "effective_density_of_valence_states_at_300_K_per_cm3": 6.7e+20, "valence_top_at": "zone-boundary point k = (0.5, 0, −0.5)", "distance_to_the_next_valence_band_eV": 0.0}, "ground_state": {"method": "r²SCAN", "program": "dft", "energy_above_hull_meV_per_atom": 0, "magnetic_order": "none"}, "notes_on_the_results": {"notes": ["Electrons, whose edge lies at the zone-boundary point k = (0.5, −0.5, 0.5): 95 mₑ at 7° from b, 190 at 24° from [10−1] and 280 at 8° from [111], with a harmonic mean of 150. Their density-of-states mass, with all bands and valleys, is 22.5 mₑ. At the edge's own wavevector, the next band lies 0.14 eV higher. Among the states within 0.1 eV of the edge, that vertical distance falls to about 0.09 eV.", "The remaining notes are on the crystal's structure and ground state.", "Learned potentials relaxed some other structures of this formula and put them higher, and DFT didn't calculate them, so one may still be lower."], "on_the_method": {"known_error": "We have no test on bands as narrow as its electrons' and holes', whose masses depend strongly on the functional, and whose real carriers often hop as small polarons."}}, "run_times": {"this_property": ["r²SCAN single point with band energies, 5 runs (20 atoms, 36 k-points): from 10 s (bands at 16 k-points) to 44 s (bands at 320 k-points) on 16 vCPUs (AMD EPYC), summing to 2.3 min.", "BoltzTraP2, band interpolation and Boltzmann transport (20 atoms, 9 bands, 274 irreducible k-points): 8 s on 4 vCPUs (AMD EPYC).", "Together these used 37 vCPU-minutes."]}}